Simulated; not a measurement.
{"material": "amorphous Al₀.₆Ca₀.₄O₁.₃ on Ge", "family": "amorphous insulators on silicon, germanium and other cubic channels", "design": {"channel": "Ge", "host": "Al", "guest": "Ca", "share": 0.4, "nitrogen": 0}, "what": "one cell of amorphous Al₀.₆Ca₀.₄O₁.₃", "formula": "Al30Ca20O65", "method": "Quenched from the melt with the learned potential PET-MAD, which also gave the vibrations, and relaxed with its cell in r²SCAN (our DFT code). The gap with vibrations is from one snapshot, so its difference from the gap at rest is noisy. A gap is at Γ. It passes over one filled level for every 20 anions, and up to as many empty ones that are spread over fewer than ten atoms. Our DFT code is version 0.2.0, and VASP is version 6.6.1, in our patched build r10. PET-MAD gives forces in two ways, as the gradient of its energy and by a quicker direct prediction, which needn't agree with it. This cell was quenched with the gradient, and the glasses in the method's own check against measurements with the direct forces. The optical permittivity is from r²SCAN in VASP.", "check_against_measurements": {"summary": "This method failed its check, against internal photoemission from one group on 12 channels and photoemission from seven groups on silicon. Between channels, a change in the insulator's conduction edge over the channel's valence edge was 0.68 eV off (root mean square), where 0.5 was allowed and predicting no change gives 0.70. A change of insulator was 0.69 eV off for electrons, against 0.64, and 0.87 for holes, against 0.92. Without silica, both were about twice as far off as predicting no change. Against internal photoemission, the conduction edges of insulators other than silica lay 0.5 eV too low on silicon, on average, and 0.5 eV too high on germanium. Barriers for holes were 0.7 eV too high on average, and Al₂O₃'s and HfO₂'s on silicon 0.9 to 2.3 eV too high. Nine of the alloy channels weren't compared, SiGe among them. The channel's gap, which the barrier for electrons subtracts, is unchecked, as are the density, the permittivity and the bonds.", "properties": {}}, "caveats": ["By our own rule, a cell is partly crystallised if its cations' strongest Bragg peak is over half a perfect crystal's. Glassy ones have 0.15 to 0.4 of it, and some lie between.", "The hybrid's gaps of these glasses can miss those of real films by about 2 eV either way. Silica's is 9.9 eV against a measured 8.9 (Afanas'ev and Stesmans, 2000)."], "quench_ps": 13.8, "partly_crystallised": false, "density_g_cm3": 2.722, "optical_permittivity_zz": 2.697, "gap_ev": {"r2scan": 4.009, "hse06": 5.009, "dielectric_dependent_pbe0": 6.87, "dielectric_dependent_pbe0_with_vibrations": 6.518}, "cations": {"Al": {"anions_around": 4.033, "median_bond_angstrom": 1.758}, "Ca": {"anions_around": 5.55, "median_bond_angstrom": 2.373}}, "largest_force_left_ev_angstrom": 0.035, "structure_from_learned_potential": {"lattice_angstrom": [[11.762, 0.0, 0.0], [0.0, 11.762, 0.0], [0.0, 0.0, 11.762]], "sites_fractional": [["O", 0.0748, 0.6355, 0.9613], ["Al", 0.6485, 0.891, 0.3797], ["O", 0.9599, 0.3657, 0.9522], ["O", 0.3963, 0.2429, 0.5428], ["Al", 0.7343, 0.1405, 0.7421], ["O", 0.996, 0.8149, 0.041], ["Ca", 0.2965, 0.7814, 0.2245], ["Ca", 0.7231, 0.9417, 0.9219], ["Al", 0.5979, 0.5463, 0.4957], ["Ca", 0.6989, 0.2914, 0.5283], ["O", 0.7486, 0.771, 0.3835], ["Al", 0.7379, 0.7115, 0.0008], ["O", 0.1779, 0.1937, 0.2552], ["Ca", 0.5863, 0.6844, 0.2183], ["O", 0.6068, 0.173, 0.1124], ["Ca", 0.1649, 0.4359, 0.6945], ["Al", 0.8731, 0.978, 0.3521], ["Al", 0.6143, 0.2213, 0.9701], ["O", 0.5185, 0.6021, 0.3838], ["Ca", 0.2324, 0.716, 0.8447], ["O", 0.3014, 0.6534, 0.4059], ["O", 0.132, 0.6801, 0.2088], ["Ca", 0.5064, 0.0142, 0.1747], ["O", 0.6872, 0.3484, 0.9518], ["O", 0.5037, 0.9704, 0.7381], ["Ca", 0.4385, 0.1817, 0.7335], ["O", 0.223, 0.2758, 0.9011], ["O", 0.9403, 0.6153, 0.7879], ["Ca", 0.8384, 0.4533, 0.8353], ["O", 0.8169, 0.2596, 0.7181], ["O", 0.7013, 0.1311, 0.8849], ["Al", 0.3882, 0.5561, 0.3212], ["O", 0.8032, 0.4194, 0.1487], ["O", 0.949, 0.2352, 0.1394], ["O", 0.3776, 0.4118, 0.3111], ["O", 0.886, 0.7038, 0.5761], ["O", 0.4235, 0.147, 0.2968], ["Al", 0.6964, 0.457, 0.0507], ["Ca", 0.5307, 0.3118, 0.2526], ["O", 0.0438, 0.4574, 0.1595], ["Ca", 0.8404, 0.4323, 0.3373], ["Al", 0.4433, 0.5257, 0.0657], ["Al", 0.9361, 0.3785, 0.0979], ["O", 0.0856, 0.0717, 0.8725], ["Al", 0.2041, 0.0563, 0.5925], ["Al", 0.9921, 0.1223, 0.4686], ["Ca", 0.2255, 0.9803, 0.0201], ["O", 0.5495, 0.4245, 0.5567], ["O", 0.9143, 0.9917, 0.493], ["O", 0.6994, 0.2927, 0.3454], ["O", 0.9233, 0.6144, 0.3042], ["Al", 0.112, 0.7274, 0.0707], ["O", 0.6218, 0.1424, 0.6366], ["O", 0.1229, 0.493, 0.38], ["Al", 0.154, 0.1888, 0.8033], ["Al", 0.9678, 0.7254, 0.8906], ["O", 0.4751, 0.2238, 0.914], ["O", 0.5307, 0.855, 0.2972], ["O", 0.5718, 0.4832, 0.1286], ["O", 0.6108, 0.7892, 0.9767], ["Al", 0.0473, 0.1461, 0.208], ["Al", 0.9704, 0.5982, 0.6443], ["O", 0.755, 0.987, 0.7158], ["Al", 0.3473, 0.2574, 0.9828], ["Al", 0.9406, 0.3029, 0.6439], ["O", 0.4029, 0.3842, 0.7403], ["O", 0.2407, 0.5251, 0.8365], ["O", 0.3973, 0.7601, 0.7016], ["O", 0.2412, 0.7903, 0.0346], ["Ca", 0.4496, 0.0824, 0.4684], ["O", 0.9169, 0.8734, 0.254], ["Ca", 0.7701, 0.1694, 0.2124], ["O", 0.7613, 0.717, 0.1493], ["Al", 0.6193, 0.9878, 0.6465], ["Al", 0.0599, 0.563, 0.2639], ["O", 0.2866, 0.456, 0.5441], ["Ca", 0.547, 0.7037, 0.8146], ["Ca", 0.2401, 0.3122, 0.3988], ["O", 0.2648, 0.9175, 0.8179], ["O", 0.7417, 0.5331, 0.4591], ["Al", 0.2989, 0.116, 0.2188], ["O", 0.7335, 0.5695, 0.96], ["Al", 0.8513, 0.7362, 0.2643], ["Al", 0.4103, 0.383, 0.5897], ["O", 0.0616, 0.2707, 0.7217], ["Al", 0.2008, 0.5674, 0.4825], ["O", 0.9175, 0.2448, 0.5095], ["Al", 0.1209, 0.9498, 0.7894], ["O", 0.8271, 0.7807, 0.9041], ["O", 0.3114, 0.968, 0.2014], ["O", 0.5911, 0.9263, 0.5144], ["O", 0.1396, 0.1372, 0.486], ["Al", 0.3728, 0.4662, 0.8599], ["O", 0.8385, 0.0168, 0.0585], ["O", 0.4565, 0.5759, 0.9216], ["Al", 0.9485, 0.9333, 0.1123], ["O", 0.3274, 0.965, 0.5725], ["O", 0.09, 0.9791, 0.6486], ["O", 0.9369, 0.4507, 0.6397], ["O", 0.3987, 0.617, 0.1789], ["Ca", 0.9278, 0.162, 0.9572], ["O", 0.9529, 0.1043, 0.3187], ["O", 0.328, 0.1472, 0.076], ["Al", 0.3699, 0.9071, 0.7106], ["O", 0.6246, 0.6741, 0.5774], ["O", 0.7281, 0.0039, 0.3242], ["Al", 0.7622, 0.6761, 0.5051], ["O", 0.2551, 0.1332, 0.7112], ["O", 0.0646, 0.0277, 0.1213], ["O", 0.0469, 0.8239, 0.8072], ["Ca", 0.1367, 0.4523, 0.9819], ["O", 0.3596, 0.4082, 0.0119], ["Ca", 0.4478, 0.7579, 0.5113], ["Ca", 0.9216, 0.8819, 0.6491], ["O", 0.1147, 0.6047, 0.5993]]}, "structure_after_r2scan": {"lattice_angstrom": [[11.732, 0.24, 0.008], [0.24, 11.607, -0.045], [0.008, -0.045, 11.882]], "sites_fractional": [["O", 0.0803, 0.6333, 0.9615], ["Al", 0.6497, 0.8959, 0.3815], ["O", 0.959, 0.3634, 0.9514], ["O", 0.4002, 0.2412, 0.5434], ["Al", 0.7397, 0.1402, 0.7413], ["O", 0.9916, 0.8121, 0.0414], ["Ca", 0.2823, 0.7869, 0.2323], ["Ca", 0.7224, 0.9444, 0.9225], ["Al", 0.598, 0.5469, 0.4897], ["Ca", 0.7025, 0.287, 0.5223], ["O", 0.7494, 0.7715, 0.3839], ["Al", 0.7348, 0.7163, 0.0063], ["O", 0.172, 0.199, 0.2515], ["Ca", 0.5795, 0.691, 0.2172], ["O", 0.6063, 0.1739, 0.1089], ["Ca", 0.1659, 0.4372, 0.6907], ["Al", 0.8775, 0.9755, 0.3555], ["Al", 0.6183, 0.2228, 0.9689], ["O", 0.5158, 0.6059, 0.3806], ["Ca", 0.2443, 0.7127, 0.8563], ["O", 0.2952, 0.6576, 0.4092], ["O", 0.1285, 0.6768, 0.2091], ["Ca", 0.5035, 0.0137, 0.1658], ["O", 0.6873, 0.3508, 0.9513], ["O", 0.5051, 0.975, 0.7383], ["Ca", 0.4407, 0.1819, 0.7313], ["O", 0.2298, 0.2723, 0.8959], ["O", 0.9428, 0.613, 0.7912], ["Ca", 0.8363, 0.4529, 0.8321], ["O", 0.8236, 0.256, 0.7167], ["O", 0.7131, 0.1342, 0.8846], ["Al", 0.3852, 0.5614, 0.3219], ["O", 0.8022, 0.4372, 0.1411], ["O", 0.9398, 0.2389, 0.1433], ["O", 0.3771, 0.416, 0.3077], ["O", 0.8782, 0.7041, 0.5811], ["O", 0.418, 0.1531, 0.2952], ["Al", 0.6906, 0.4638, 0.0462], ["Ca", 0.53, 0.3124, 0.2493], ["O", 0.0453, 0.4545, 0.1557], ["Ca", 0.839, 0.429, 0.3293], ["Al", 0.4342, 0.5293, 0.0685], ["Al", 0.9342, 0.3824, 0.0952], ["O", 0.0856, 0.0753, 0.8719], ["Al", 0.2076, 0.0462, 0.5944], ["Al", 0.0009, 0.1167, 0.466], ["Ca", 0.225, 0.9809, 0.0209], ["O", 0.5517, 0.4244, 0.5501], ["O", 0.9252, 0.9871, 0.4922], ["O", 0.7007, 0.294, 0.3395], ["O", 0.9238, 0.6103, 0.3054], ["Al", 0.1109, 0.7243, 0.0724], ["O", 0.6257, 0.1462, 0.6408], ["O", 0.128, 0.4895, 0.3776], ["Al", 0.1574, 0.1869, 0.8009], ["Al", 0.969, 0.7252, 0.893], ["O", 0.4802, 0.2207, 0.9116], ["O", 0.5344, 0.8676, 0.2956], ["O", 0.5662, 0.4865, 0.1261], ["O", 0.6071, 0.802, 0.9871], ["Al", 0.0432, 0.1474, 0.2076], ["Al", 0.9652, 0.597, 0.6469], ["O", 0.7578, 0.9836, 0.7152], ["Al", 0.3517, 0.2546, 0.9807], ["Al", 0.9436, 0.3014, 0.6418], ["O", 0.4129, 0.387, 0.7386], ["O", 0.2389, 0.5213, 0.8328], ["O", 0.4076, 0.7566, 0.7141], ["O", 0.2372, 0.7905, 0.0407], ["Ca", 0.44, 0.0748, 0.4618], ["O", 0.9173, 0.8698, 0.254], ["Ca", 0.7682, 0.161, 0.2112], ["O", 0.7588, 0.7141, 0.152], ["Al", 0.621, 0.9901, 0.6468], ["Al", 0.0611, 0.558, 0.2627], ["O", 0.2891, 0.4577, 0.5437], ["Ca", 0.5548, 0.6975, 0.8306], ["Ca", 0.248, 0.3133, 0.3952], ["O", 0.2657, 0.9141, 0.8238], ["O", 0.7428, 0.5315, 0.4549], ["Al", 0.2966, 0.1207, 0.2162], ["O", 0.7139, 0.5777, 0.9518], ["Al", 0.8495, 0.734, 0.2652], ["Al", 0.4155, 0.3835, 0.5886], ["O", 0.0686, 0.2725, 0.7162], ["Al", 0.1979, 0.5681, 0.4814], ["O", 0.9245, 0.2426, 0.5081], ["Al", 0.1205, 0.9478, 0.7925], ["O", 0.8243, 0.7784, 0.9091], ["O", 0.3091, 0.9707, 0.2022], ["O", 0.5905, 0.9315, 0.5149], ["O", 0.1495, 0.1235, 0.4815], ["Al", 0.3735, 0.4654, 0.8594], ["O", 0.8331, 0.0176, 0.064], ["O", 0.4424, 0.5826, 0.9265], ["Al", 0.946, 0.9322, 0.1151], ["O", 0.3313, 0.9491, 0.5757], ["O", 0.0933, 0.9761, 0.6523], ["O", 0.9296, 0.4507, 0.6403], ["O", 0.392, 0.6236, 0.182], ["Ca", 0.9227, 0.161, 0.9601], ["O", 0.956, 0.1005, 0.3189], ["O", 0.332, 0.1459, 0.0748], ["Al", 0.3744, 0.9056, 0.7192], ["O", 0.6219, 0.675, 0.5718], ["O", 0.7321, 0.0071, 0.3326], ["Al", 0.7599, 0.6753, 0.5037], ["O", 0.26, 0.1241, 0.7105], ["O", 0.06, 0.0278, 0.1188], ["O", 0.0441, 0.8255, 0.8111], ["Ca", 0.1353, 0.4474, 0.9767], ["O", 0.3596, 0.4076, 0.0107], ["Ca", 0.4426, 0.7606, 0.5221], ["Ca", 0.9261, 0.8803, 0.6479], ["O", 0.1071, 0.6035, 0.5957]]}, "run_times": ["r²SCAN and HSE06 on the channel's crystal in our DFT code (8 atoms): 44 s on 16 vCPUs (Intel Xeon).", "melt and quench of the insulator on the channel with PET-MAD, 10 runs (249 atoms): 750 to 1,465 s each on 16 vCPUs (AMD EPYC, Intel Xeon).", "r²SCAN relaxation of the stack in our DFT code, 10 runs (249 atoms): 299 to 628 s each on 16 vCPUs (AMD EPYC, Intel Xeon).", "melt, quench and vibrations of the glass with PET-MAD, on its energy's gradient, 6 runs (115 atoms): 3,771 to 4,023 s each on 4 vCPUs (AMD EPYC).", "r²SCAN relaxation of the glass in our DFT code, 6 runs (115 atoms): 104 to 429 s each on 16 vCPUs (AMD EPYC, Intel Xeon).", "levels of the glass in our DFT code, once with HSE06 and twice with dielectric-dependent PBE0, 6 runs (115 atoms): 161 to 285 s each on 16 vCPUs (AMD EPYC, Intel Xeon)."]}